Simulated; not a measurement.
{"material": "amorphous Er₂Hf₂O₇ on GaN", "family": "amorphous insulators on GaN and silicon carbide", "design": {"channel": "GaN", "host": "Hf", "guest": "Er", "share": 0.5, "nitrogen": 0}, "what": "one periodic stack of amorphous Er₂Hf₂O₇ and GaN(0001), with two interfaces", "formula": "Er18Ga120Hf18H18N120O72", "method": "Quenched from the melt with the learned potential PET-MAD, and partly relaxed in r²SCAN (our DFT code) with the channel's inner planes held. The barriers use this stack's line-up, HSE06 edges for the channel, and dielectric-dependent PBE0 edges for the vibrating glass. The channel is two mirrored halves, whose backs are capped with hydrogen and face each other across a gap.", "check_against_measurements": {"summary": "Barriers for holes were compared with 18 photoemission values from three groups, mostly of simple oxides on GaN. A change of insulator within one group's values was 0.63 eV off, against 1.03 eV for predicting no change, but among the metal oxides alone it was hardly better than predicting no change. Barriers for electrons failed the same check (1.6 eV off, no better than no change), and oxynitrides, the interface's own dipole and the other properties are unchecked.", "properties": {"barrier for holes": {"bar": "missed, with an error in a change of 0.63 eV, where 0.5 was allowed and predicting no change gives 1.03", "least_change_taken_as_resolved": "0.65 eV"}}, "failed": {"barrier for electrons": "an error in a change of 1.63 eV, against a bar of 0.50 and 1.60 for predicting no change"}}, "caveats": ["The learned potential treated Er as Y. DFT has Er with its 4f shell in the core, so the edges leave out any 4f levels.", "The hybrid's gaps of these glasses can miss those of real films by about 2 eV either way. Silica's is 9.9 eV against a measured 8.9 (Afanas'ev and Stesmans, 2000), and MgO's barriers on GaN are 2.3 eV for holes and 0.1 for electrons, against a measured 1.2 and 2.8 (Supardan and colleagues, 2019)."], "caution": "Some of these results are doubtful; see the notes after them.", "against_photoemission": "This very pair wasn't compared. In the check's HfO₂ on GaN, the barrier for holes is 0.31 eV above the median of 2 series of measurements (whose values span 1.3 eV). This design may miss by another amount.", "quench_ps": 13.8, "barriers_ev": {"electrons": 1.395, "holes": 1.497}, "r2scan_gap_at_one_k_point_ev": 2.286, "largest_force_left_ev_angstrom": 0.104, "structure_from_learned_potential": {"lattice_angstrom": [[9.567, 5.524, 0.0], [-9.567, 5.524, 0.0], [0.0, 0.0, 45.041]], "sites_fractional": [["Ga", 0.0034, 0.4971, 0.6251], ["Ga", 0.1667, 0.8287, 0.6235], ["Ga", 0.0108, 0.0031, 0.6239], ["Ga", 0.1684, 0.3326, 0.6245], ["Ga", 0.3363, 0.6656, 0.623], ["Ga", 0.3354, 0.1713, 0.6212], ["Ga", 0.503, 0.4987, 0.6211], ["Ga", 0.6761, 0.8384, 0.6228], ["Ga", 0.5009, 0.9998, 0.6151], ["Ga", 0.6671, 0.3345, 0.6244], ["Ga", 0.8366, 0.6716, 0.6269], ["Ga", 0.837, 0.1662, 0.6232], ["N", 0.1683, 0.6632, 0.6091], ["N", 0.333, 0.9997, 0.6085], ["N", 0.1699, 0.1697, 0.6078], ["N", 0.335, 0.4991, 0.6087], ["N", 0.5047, 0.8341, 0.6084], ["N", 0.5045, 0.3335, 0.6074], ["N", 0.671, 0.6682, 0.609], ["N", 0.8417, 0.0027, 0.6087], ["N", 0.6686, 0.1684, 0.6091], ["N", 0.8365, 0.5018, 0.6112], ["N", 0.0024, 0.8315, 0.6091], ["N", 0.0016, 0.3339, 0.6086], ["Ga", 0.1661, 0.6655, 0.5658], ["Ga", 0.3311, 0.9996, 0.5645], ["Ga", 0.1661, 0.1672, 0.5652], ["Ga", 0.3327, 0.4989, 0.5655], ["Ga", 0.5006, 0.8313, 0.5645], ["Ga", 0.501, 0.3335, 0.5648], ["Ga", 0.6682, 0.6668, 0.5657], ["Ga", 0.8351, 0.0006, 0.5656], ["Ga", 0.6692, 0.1693, 0.5648], ["Ga", 0.8345, 0.5014, 0.5669], ["Ga", 0.9993, 0.8326, 0.566], ["Ga", 0.0009, 0.3343, 0.5658], ["N", 0.0, 0.5, 0.5511], ["N", 0.1667, 0.8333, 0.5511], ["N", 0.0, 0.0, 0.5511], ["N", 0.1667, 0.3333, 0.5511], ["N", 0.3333, 0.6667, 0.5511], ["N", 0.3333, 0.1667, 0.5511], ["N", 0.5, 0.5, 0.5511], ["N", 0.6667, 0.8333, 0.5511], ["N", 0.5, 0.0, 0.5511], ["N", 0.6667, 0.3333, 0.5511], ["N", 0.8333, 0.6667, 0.5511], ["N", 0.8333, 0.1667, 0.5511], ["Ga", 0.0, 0.5, 0.5076], ["Ga", 0.1667, 0.8333, 0.5076], ["Ga", 0.0, 0.0, 0.5076], ["Ga", 0.1667, 0.3333, 0.5076], ["Ga", 0.3333, 0.6667, 0.5076], ["Ga", 0.3333, 0.1667, 0.5076], ["Ga", 0.5, 0.5, 0.5076], ["Ga", 0.6667, 0.8333, 0.5076], ["Ga", 0.5, 0.0, 0.5076], ["Ga", 0.6667, 0.3333, 0.5076], ["Ga", 0.8333, 0.6667, 0.5076], ["Ga", 0.8333, 0.1667, 0.5076], ["N", 0.1667, 0.6667, 0.4934], ["N", 0.3333, 1.0, 0.4934], ["N", 0.1667, 0.1667, 0.4934], ["N", 0.3333, 0.5, 0.4934], ["N", 0.5, 0.8333, 0.4934], ["N", 0.5, 0.3333, 0.4934], ["N", 0.6667, 0.6667, 0.4934], ["N", 0.8333, 1.0, 0.4934], ["N", 0.6667, 0.1667, 0.4934], ["N", 0.8333, 0.5, 0.4934], ["N", 0.0, 0.8333, 0.4934], ["N", 1.0, 0.3333, 0.4934], ["Ga", 0.1667, 0.6667, 0.45], ["Ga", 0.3333, 1.0, 0.45], ["Ga", 0.1667, 0.1667, 0.45], ["Ga", 0.3333, 0.5, 0.45], ["Ga", 0.5, 0.8333, 0.45], ["Ga", 0.5, 0.3333, 0.45], ["Ga", 0.6667, 0.6667, 0.45], ["Ga", 0.8333, 1.0, 0.45], ["Ga", 0.6667, 0.1667, 0.45], ["Ga", 0.8333, 0.5, 0.45], ["Ga", 0.0, 0.8333, 0.45], ["Ga", 1.0, 0.3333, 0.45], ["N", 0.0, 0.5, 0.4357], ["N", 0.1667, 0.8333, 0.4357], ["N", 0.0, 0.0, 0.4357], ["N", 0.1667, 0.3333, 0.4357], ["N", 0.3333, 0.6667, 0.4357], ["N", 0.3333, 0.1667, 0.4357], ["N", 0.5, 0.5, 0.4357], ["N", 0.6667, 0.8333, 0.4357], ["N", 0.5, 0.0, 0.4357], ["N", 0.6667, 0.3333, 0.4357], ["N", 0.8333, 0.6667, 0.4357], ["N", 0.8333, 0.1667, 0.4357], ["Ga", 0.0, 0.5, 0.3923], ["Ga", 0.1667, 0.8333, 0.3923], ["Ga", 0.0, 0.0, 0.3923], ["Ga", 0.1667, 0.3333, 0.3923], ["Ga", 0.3333, 0.6667, 0.3923], ["Ga", 0.3333, 0.1667, 0.3923], ["Ga", 0.5, 0.5, 0.3923], ["Ga", 0.6667, 0.8333, 0.3923], ["Ga", 0.5, 0.0, 0.3923], ["Ga", 0.6667, 0.3333, 0.3923], ["Ga", 0.8333, 0.6667, 0.3923], ["Ga", 0.8333, 0.1667, 0.3923], ["N", 0.1667, 0.6667, 0.3781], ["N", 0.3333, 1.0, 0.3781], ["N", 0.1667, 0.1667, 0.3781], ["N", 0.3333, 0.5, 0.3781], ["N", 0.5, 0.8333, 0.3781], ["N", 0.5, 0.3333, 0.3781], ["N", 0.6667, 0.6667, 0.3781], ["N", 0.8333, 1.0, 0.3781], ["N", 0.6667, 0.1667, 0.3781], ["N", 0.8333, 0.5, 0.3781], ["N", 0.0, 0.8333, 0.3781], ["N", 1.0, 0.3333, 0.3781], ["H", 0.3333, 1.0, 0.3554], ["H", 0.1667, 0.1667, 0.3554], ["H", 0.3333, 0.5, 0.3554], ["H", 0.5, 0.8333, 0.3554], ["H", 0.6667, 0.6667, 0.3554], ["H", 0.6667, 0.1667, 0.3554], ["H", 0.8333, 0.5, 0.3554], ["H", 0.0, 0.8333, 0.3554], ["H", 1.0, 0.3333, 0.3554], ["Ga", 0.0014, 0.4956, 0.0018], ["Ga", 0.1591, 0.8243, 0.0], ["Ga", 0.9909, 0.0017, 0.0013], ["Ga", 0.1708, 0.3262, 0.9998], ["Ga", 0.3334, 0.6704, 0.0024], ["Ga", 0.3207, 0.151, 0.0009], ["Ga", 0.4961, 0.4973, 0.0012], ["Ga", 0.6632, 0.8342, 0.0003], ["Ga", 0.5007, 0.001, 0.9967], ["Ga", 0.6561, 0.3297, 0.0012], ["Ga", 0.832, 0.6628, 0.9997], ["Ga", 0.829, 0.1664, 0.998], ["N", 0.1638, 0.6634, 0.0157], ["N", 0.3309, 0.9898, 0.0134], ["N", 0.1614, 0.1602, 0.0157], ["N", 0.3314, 0.5008, 0.0147], ["N", 0.4998, 0.8368, 0.0144], ["N", 0.4877, 0.326, 0.015], ["N", 0.6663, 0.6664, 0.0135], ["N", 0.8251, 0.0006, 0.0149], ["N", 0.6634, 0.1656, 0.0137], ["N", 0.8307, 0.4953, 0.0138], ["N", 0.9943, 0.833, 0.014], ["N", 0.0007, 0.3272, 0.0132], ["Ga", 0.1665, 0.6667, 0.0584], ["Ga", 0.3339, 0.9983, 0.0571], ["Ga", 0.1663, 0.1661, 0.0583], ["Ga", 0.3329, 0.4999, 0.0578], ["Ga", 0.5006, 0.835, 0.0576], ["Ga", 0.4981, 0.3322, 0.0579], ["Ga", 0.6671, 0.6672, 0.0574], ["Ga", 0.8322, 0.0005, 0.0577], ["Ga", 0.6662, 0.1656, 0.057], ["Ga", 0.833, 0.4995, 0.0576], ["Ga", 0.9994, 0.8336, 0.0574], ["Ga", 0.9999, 0.3315, 0.0571], ["N", 0.0, 0.5, 0.0719], ["N", 0.1667, 0.8333, 0.0719], ["N", 0.0, 0.0, 0.0719], ["N", 0.1667, 0.3333, 0.0719], ["N", 0.3333, 0.6667, 0.0719], ["N", 0.3333, 0.1667, 0.0719], ["N", 0.5, 0.5, 0.0719], ["N", 0.6667, 0.8333, 0.0719], ["N", 0.5, 0.0, 0.0719], ["N", 0.6667, 0.3333, 0.0719], ["N", 0.8333, 0.6667, 0.0719], ["N", 0.8333, 0.1667, 0.0719], ["Ga", 0.0, 0.5, 0.1153], ["Ga", 0.1667, 0.8333, 0.1153], ["Ga", 0.0, 0.0, 0.1153], ["Ga", 0.1667, 0.3333, 0.1153], ["Ga", 0.3333, 0.6667, 0.1153], ["Ga", 0.3333, 0.1667, 0.1153], ["Ga", 0.5, 0.5, 0.1153], ["Ga", 0.6667, 0.8333, 0.1153], ["Ga", 0.5, 0.0, 0.1153], ["Ga", 0.6667, 0.3333, 0.1153], ["Ga", 0.8333, 0.6667, 0.1153], ["Ga", 0.8333, 0.1667, 0.1153], ["N", 0.1667, 0.6667, 0.1295], ["N", 0.3333, 1.0, 0.1295], ["N", 0.1667, 0.1667, 0.1295], ["N", 0.3333, 0.5, 0.1295], ["N", 0.5, 0.8333, 0.1295], ["N", 0.5, 0.3333, 0.1295], ["N", 0.6667, 0.6667, 0.1295], ["N", 0.8333, 1.0, 0.1295], ["N", 0.6667, 0.1667, 0.1295], ["N", 0.8333, 0.5, 0.1295], ["N", 0.0, 0.8333, 0.1295], ["N", 1.0, 0.3333, 0.1295], ["Ga", 0.1667, 0.6667, 0.173], ["Ga", 0.3333, 1.0, 0.173], ["Ga", 0.1667, 0.1667, 0.173], ["Ga", 0.3333, 0.5, 0.173], ["Ga", 0.5, 0.8333, 0.173], ["Ga", 0.5, 0.3333, 0.173], ["Ga", 0.6667, 0.6667, 0.173], ["Ga", 0.8333, 1.0, 0.173], ["Ga", 0.6667, 0.1667, 0.173], ["Ga", 0.8333, 0.5, 0.173], ["Ga", 0.0, 0.8333, 0.173], ["Ga", 1.0, 0.3333, 0.173], ["N", 0.0, 0.5, 0.1872], ["N", 0.1667, 0.8333, 0.1872], ["N", 0.0, 0.0, 0.1872], ["N", 0.1667, 0.3333, 0.1872], ["N", 0.3333, 0.6667, 0.1872], ["N", 0.3333, 0.1667, 0.1872], ["N", 0.5, 0.5, 0.1872], ["N", 0.6667, 0.8333, 0.1872], ["N", 0.5, 0.0, 0.1872], ["N", 0.6667, 0.3333, 0.1872], ["N", 0.8333, 0.6667, 0.1872], ["N", 0.8333, 0.1667, 0.1872], ["Ga", 0.0, 0.5, 0.2307], ["Ga", 0.1667, 0.8333, 0.2307], ["Ga", 0.0, 0.0, 0.2307], ["Ga", 0.1667, 0.3333, 0.2307], ["Ga", 0.3333, 0.6667, 0.2307], ["Ga", 0.3333, 0.1667, 0.2307], ["Ga", 0.5, 0.5, 0.2307], ["Ga", 0.6667, 0.8333, 0.2307], ["Ga", 0.5, 0.0, 0.2307], ["Ga", 0.6667, 0.3333, 0.2307], ["Ga", 0.8333, 0.6667, 0.2307], ["Ga", 0.8333, 0.1667, 0.2307], ["N", 0.1667, 0.6667, 0.2449], ["N", 0.3333, 1.0, 0.2449], ["N", 0.1667, 0.1667, 0.2449], ["N", 0.3333, 0.5, 0.2449], ["N", 0.5, 0.8333, 0.2449], ["N", 0.5, 0.3333, 0.2449], ["N", 0.6667, 0.6667, 0.2449], ["N", 0.8333, 1.0, 0.2449], ["N", 0.6667, 0.1667, 0.2449], ["N", 0.8333, 0.5, 0.2449], ["N", 0.0, 0.8333, 0.2449], ["N", 1.0, 0.3333, 0.2449], ["H", 0.3333, 1.0, 0.2675], ["H", 0.1667, 0.1667, 0.2675], ["H", 0.3333, 0.5, 0.2675], ["H", 0.5, 0.8333, 0.2675], ["H", 0.6667, 0.6667, 0.2675], ["H", 0.6667, 0.1667, 0.2675], ["H", 0.8333, 0.5, 0.2675], ["H", 0.0, 0.8333, 0.2675], ["H", 1.0, 0.3333, 0.2675], ["O", 0.0916, 0.6488, 0.7848], ["Er", 0.9179, 0.3156, 0.8741], ["Er", 0.7772, 0.7868, 0.8715], ["O", 0.7467, 0.1617, 0.8405], ["O", 0.561, 0.2894, 0.8352], ["O", 0.6891, 0.8417, 0.6632], ["O", 0.8517, 0.3208, 0.7199], ["O", 0.1104, 0.7552, 0.8421], ["Hf", 0.8636, 0.1058, 0.7574], ["Hf", 0.6764, 0.2309, 0.9297], ["O", 0.4641, 0.7943, 0.7901], ["O", 0.0274, 0.5027, 0.9606], ["O", 0.6536, 0.4079, 0.7228], ["O", 0.9592, 0.9833, 0.8541], ["Hf", 0.1261, 0.1443, 0.8718], ["Hf", 0.8314, 0.024, 0.9287], ["O", 0.536, 0.2633, 0.9033], ["Er", 0.2064, 0.6778, 0.694], ["O", 0.4408, 0.4879, 0.8415], ["O", 0.4283, 0.154, 0.7134], ["O", 0.1928, 0.8268, 0.6635], ["Er", 0.1979, 0.2909, 0.8057], ["O", 0.4224, 0.427, 0.7217], ["O", 0.6461, 0.8296, 0.8404], ["Er", 0.2803, 0.7884, 0.8089], ["O", 0.8201, 0.6339, 0.9575], ["O", 0.6516, 0.8385, 0.9585], ["O", 0.7316, 0.1261, 0.9], ["O", 0.143, 0.4585, 0.7202], ["O", 0.1034, 0.7817, 0.9612], ["Er", 0.8391, 0.5081, 0.692], ["O", 0.3299, 0.3347, 0.8907], ["Hf", 0.9865, 0.2892, 0.689], ["O", 0.0691, 0.7483, 0.9044], ["O", 0.758, 0.9135, 0.7773], ["O", 0.3386, 0.6926, 0.9612], ["O", 0.2023, 0.0301, 0.8934], ["Er", 0.2027, 0.4914, 0.9389], ["O", 0.3586, 0.6786, 0.6634], ["O", 0.1228, 0.4778, 0.894], ["O", 0.8078, 0.1659, 0.9566], ["O", 0.2476, 0.1504, 0.8352], ["Er", 0.8727, 0.893, 0.6932], ["Er", 0.0868, 0.9411, 0.9363], ["O", 0.398, 0.6118, 0.9094], ["Er", 0.5256, 0.6651, 0.6855], ["O", 0.2615, 0.8565, 0.7233], ["Er", 0.3989, 0.2963, 0.9382], ["Hf", 0.519, 0.3812, 0.8696], ["O", 0.7848, 0.4787, 0.7872], ["O", 0.6569, 0.0125, 0.7398], ["O", 0.868, 0.8551, 0.9161], ["Hf", 0.5825, 0.814, 0.7517], ["Hf", 0.3139, 0.4974, 0.7424], ["O", 0.5035, 0.4879, 0.662], ["Er", 0.222, 0.9996, 0.6912], ["Er", 0.5881, 0.9781, 0.8635], ["O", 0.3401, 0.6579, 0.8415], ["Hf", 0.9316, 0.6319, 0.815], ["O", 0.9677, 0.7907, 0.7851], ["Er", 0.9986, 0.4608, 0.7563], ["Er", 0.6197, 0.1857, 0.7321], ["O", 0.2153, 0.3293, 0.9601], ["Hf", 0.2946, 0.5052, 0.8722], ["Hf", 0.5029, 0.6711, 0.8171], ["O", 0.3454, 0.1844, 0.6616], ["O", 0.8865, 0.4461, 0.8384], ["O", 0.6807, 0.76, 0.7225], ["O", 0.4032, 0.6894, 0.7262], ["O", 0.9492, 0.1243, 0.718], ["O", 0.9969, 0.1548, 0.9034], ["O", 0.5679, 0.2067, 0.7801], ["O", 0.1269, 0.3164, 0.8513], ["O", 0.0074, 0.4906, 0.6676], ["Hf", 0.9592, 0.6022, 0.9348], ["O", 0.1463, 0.3237, 0.6644], ["O", 0.016, 0.1234, 0.7856], ["Hf", 0.227, 0.8754, 0.8757], ["O", 0.0042, 0.6263, 0.727], ["O", 0.1978, 0.4524, 0.7788], ["O", 0.655, 0.3412, 0.6657], ["O", 0.3724, 0.2853, 0.7841], ["Hf", 0.7341, 0.2935, 0.8116], ["Hf", 0.476, 0.8278, 0.9315], ["O", 0.9648, 0.0178, 0.9613], ["O", 0.5053, 0.4987, 0.9603], ["O", 0.6457, 0.866, 0.9033], ["O", 0.8404, 0.6821, 0.6683], ["O", 0.5167, 0.0031, 0.9543], ["O", 0.5169, 0.5993, 0.7752], ["O", 0.2783, 0.1051, 0.9609], ["O", 0.8499, 0.2583, 0.7796], ["O", 0.0432, 0.9989, 0.6635], ["O", 0.8394, 0.4092, 0.9136], ["Er", 0.9073, 0.9167, 0.8074], ["O", 0.389, 0.8745, 0.8967], ["Hf", 0.385, 0.1319, 0.8066], ["Hf", 0.4881, 0.3296, 0.6888], ["Hf", 0.1036, 0.8126, 0.7508], ["O", 0.6464, 0.562, 0.8899], ["O", 0.2661, 0.9554, 0.7841], ["O", 0.0436, 0.9136, 0.7243], ["O", 0.3899, 0.9754, 0.8412], ["Er", 0.5782, 0.4375, 0.7646], ["Er", 0.6576, 0.6638, 0.9338], ["O", 0.8317, 0.172, 0.6632], ["O", 0.6093, 0.3059, 0.9617], ["O", 0.8048, 0.6945, 0.8319]]}, "structure_after_r2scan": {"lattice_angstrom": [[9.567, 5.524, 0.0], [-9.567, 5.524, 0.0], [0.0, 0.0, 45.041]], "sites_fractional": [["Ga", 0.0045, 0.4999, 0.6254], ["Ga", 0.1685, 0.8311, 0.6239], ["Ga", 0.0121, 0.0047, 0.6243], ["Ga", 0.1688, 0.3347, 0.6245], ["Ga", 0.3375, 0.6676, 0.6235], ["Ga", 0.3368, 0.1733, 0.6218], ["Ga", 0.5039, 0.5007, 0.6217], ["Ga", 0.6772, 0.8398, 0.623], ["Ga", 0.5021, 0.0018, 0.6157], ["Ga", 0.6691, 0.3377, 0.6247], ["Ga", 0.8376, 0.6733, 0.6272], ["Ga", 0.8384, 0.1685, 0.6232], ["N", 0.1699, 0.6656, 0.6094], ["N", 0.3342, 0.0019, 0.6087], ["N", 0.1713, 0.1717, 0.6082], ["N", 0.3361, 0.5011, 0.6089], ["N", 0.5058, 0.8359, 0.6087], ["N", 0.5057, 0.3357, 0.6078], ["N", 0.672, 0.6695, 0.6091], ["N", 0.843, 0.0046, 0.609], ["N", 0.6698, 0.1708, 0.6093], ["N", 0.8381, 0.5044, 0.6113], ["N", 0.0037, 0.8332, 0.6094], ["N", 0.0027, 0.3365, 0.6088], ["Ga", 0.1663, 0.6658, 0.566], ["Ga", 0.3312, 1.0, 0.5647], ["Ga", 0.1663, 0.1675, 0.5655], ["Ga", 0.3329, 0.4992, 0.5658], ["Ga", 0.5007, 0.8316, 0.5648], ["Ga", 0.5011, 0.3339, 0.5651], ["Ga", 0.6684, 0.6669, 0.5659], ["Ga", 0.8354, 0.0009, 0.5658], ["Ga", 0.6693, 0.1697, 0.565], ["Ga", 0.8348, 0.5019, 0.567], ["Ga", 0.9994, 0.8327, 0.5663], ["Ga", 0.0011, 0.3347, 0.5659], ["N", 0.0, 0.5, 0.5511], ["N", 0.1667, 0.8333, 0.5511], ["N", 0.0, 0.0, 0.5511], ["N", 0.1667, 0.3333, 0.5511], ["N", 0.3333, 0.6667, 0.5511], ["N", 0.3333, 0.1667, 0.5511], ["N", 0.5, 0.5, 0.5511], ["N", 0.6667, 0.8333, 0.5511], ["N", 0.5, 0.0, 0.5511], ["N", 0.6667, 0.3333, 0.5511], ["N", 0.8333, 0.6667, 0.5511], ["N", 0.8333, 0.1667, 0.5511], ["Ga", 0.0, 0.5, 0.5076], ["Ga", 0.1667, 0.8333, 0.5076], ["Ga", 0.0, 0.0, 0.5076], ["Ga", 0.1667, 0.3333, 0.5076], ["Ga", 0.3333, 0.6667, 0.5076], ["Ga", 0.3333, 0.1667, 0.5076], ["Ga", 0.5, 0.5, 0.5076], ["Ga", 0.6667, 0.8333, 0.5076], ["Ga", 0.5, 0.0, 0.5076], ["Ga", 0.6667, 0.3333, 0.5076], ["Ga", 0.8333, 0.6667, 0.5076], ["Ga", 0.8333, 0.1667, 0.5076], ["N", 0.1667, 0.6667, 0.4934], ["N", 0.3333, 1.0, 0.4934], ["N", 0.1667, 0.1667, 0.4934], ["N", 0.3333, 0.5, 0.4934], ["N", 0.5, 0.8333, 0.4934], ["N", 0.5, 0.3333, 0.4934], ["N", 0.6667, 0.6667, 0.4934], ["N", 0.8333, 1.0, 0.4934], ["N", 0.6667, 0.1667, 0.4934], ["N", 0.8333, 0.5, 0.4934], ["N", 0.0, 0.8333, 0.4934], ["N", 1.0, 0.3333, 0.4934], ["Ga", 0.1667, 0.6667, 0.45], ["Ga", 0.3333, 1.0, 0.45], ["Ga", 0.1667, 0.1667, 0.45], ["Ga", 0.3333, 0.5, 0.45], ["Ga", 0.5, 0.8333, 0.45], ["Ga", 0.5, 0.3333, 0.45], ["Ga", 0.6667, 0.6667, 0.45], ["Ga", 0.8333, 1.0, 0.45], ["Ga", 0.6667, 0.1667, 0.45], ["Ga", 0.8333, 0.5, 0.45], ["Ga", 0.0, 0.8333, 0.45], ["Ga", 1.0, 0.3333, 0.45], ["N", 0.0, 0.5, 0.4357], ["N", 0.1667, 0.8333, 0.4357], ["N", 0.0, 0.0, 0.4357], ["N", 0.1667, 0.3333, 0.4357], ["N", 0.3333, 0.6667, 0.4357], ["N", 0.3333, 0.1667, 0.4357], ["N", 0.5, 0.5, 0.4357], ["N", 0.6667, 0.8333, 0.4357], ["N", 0.5, 0.0, 0.4357], ["N", 0.6667, 0.3333, 0.4357], ["N", 0.8333, 0.6667, 0.4357], ["N", 0.8333, 0.1667, 0.4357], ["Ga", 0.0, 0.5, 0.3923], ["Ga", 0.1667, 0.8333, 0.3923], ["Ga", 0.0, 0.0, 0.3923], ["Ga", 0.1667, 0.3333, 0.3923], ["Ga", 0.3333, 0.6667, 0.3923], ["Ga", 0.3333, 0.1667, 0.3923], ["Ga", 0.5, 0.5, 0.3923], ["Ga", 0.6667, 0.8333, 0.3923], ["Ga", 0.5, 0.0, 0.3923], ["Ga", 0.6667, 0.3333, 0.3923], ["Ga", 0.8333, 0.6667, 0.3923], ["Ga", 0.8333, 0.1667, 0.3923], ["N", 0.1667, 0.6667, 0.3781], ["N", 0.3333, 1.0, 0.3781], ["N", 0.1667, 0.1667, 0.3781], ["N", 0.3333, 0.5, 0.3781], ["N", 0.5, 0.8333, 0.3781], ["N", 0.5, 0.3333, 0.3781], ["N", 0.6667, 0.6667, 0.3781], ["N", 0.8333, 1.0, 0.3781], ["N", 0.6667, 0.1667, 0.3781], ["N", 0.8333, 0.5, 0.3781], ["N", 0.0, 0.8333, 0.3781], ["N", 1.0, 0.3333, 0.3781], ["H", 0.3333, 1.0, 0.3554], ["H", 0.1667, 0.1667, 0.3554], ["H", 0.3333, 0.5, 0.3554], ["H", 0.5, 0.8333, 0.3554], ["H", 0.6667, 0.6667, 0.3554], ["H", 0.6667, 0.1667, 0.3554], ["H", 0.8333, 0.5, 0.3554], ["H", 0.0, 0.8333, 0.3554], ["H", 1.0, 0.3333, 0.3554], ["Ga", 0.0025, 0.4962, 0.001], ["Ga", 0.1591, 0.8258, 0.0], ["Ga", 0.9907, 0.0027, 0.0008], ["Ga", 0.1711, 0.3271, 0.9991], ["Ga", 0.3333, 0.6718, 0.0019], ["Ga", 0.3203, 0.152, 0.0001], ["Ga", 0.4958, 0.4988, 0.9999], ["Ga", 0.6631, 0.8347, 0.9996], ["Ga", 0.5002, 0.0011, 0.9962], ["Ga", 0.6548, 0.3296, 0.0007], ["Ga", 0.8327, 0.6628, 0.9992], ["Ga", 0.8281, 0.1674, 0.9977], ["N", 0.1638, 0.6643, 0.0154], ["N", 0.3309, 0.9913, 0.0132], ["N", 0.1612, 0.1609, 0.0154], ["N", 0.3317, 0.5021, 0.0142], ["N", 0.5003, 0.8376, 0.0141], ["N", 0.4871, 0.3275, 0.0144], ["N", 0.6667, 0.6668, 0.0129], ["N", 0.8249, 0.0014, 0.0143], ["N", 0.6625, 0.166, 0.0134], ["N", 0.8311, 0.4952, 0.0132], ["N", 0.9939, 0.8336, 0.0137], ["N", 0.0007, 0.3278, 0.0128], ["Ga", 0.1665, 0.6667, 0.0582], ["Ga", 0.334, 0.9987, 0.0569], ["Ga", 0.1663, 0.1663, 0.058], ["Ga", 0.333, 0.5001, 0.0575], ["Ga", 0.5006, 0.8351, 0.0574], ["Ga", 0.4977, 0.3324, 0.0576], ["Ga", 0.667, 0.6671, 0.057], ["Ga", 0.832, 0.0006, 0.0575], ["Ga", 0.6659, 0.1656, 0.0569], ["Ga", 0.833, 0.4994, 0.0573], ["Ga", 0.9991, 0.8336, 0.0573], ["Ga", 0.0, 0.3317, 0.0569], ["N", 0.0, 0.5, 0.0719], ["N", 0.1667, 0.8333, 0.0719], ["N", 0.0, 0.0, 0.0719], ["N", 0.1667, 0.3333, 0.0719], ["N", 0.3333, 0.6667, 0.0719], ["N", 0.3333, 0.1667, 0.0719], ["N", 0.5, 0.5, 0.0719], ["N", 0.6667, 0.8333, 0.0719], ["N", 0.5, 0.0, 0.0719], ["N", 0.6667, 0.3333, 0.0719], ["N", 0.8333, 0.6667, 0.0719], ["N", 0.8333, 0.1667, 0.0719], ["Ga", 0.0, 0.5, 0.1153], ["Ga", 0.1667, 0.8333, 0.1153], ["Ga", 0.0, 0.0, 0.1153], ["Ga", 0.1667, 0.3333, 0.1153], ["Ga", 0.3333, 0.6667, 0.1153], ["Ga", 0.3333, 0.1667, 0.1153], ["Ga", 0.5, 0.5, 0.1153], ["Ga", 0.6667, 0.8333, 0.1153], ["Ga", 0.5, 0.0, 0.1153], ["Ga", 0.6667, 0.3333, 0.1153], ["Ga", 0.8333, 0.6667, 0.1153], ["Ga", 0.8333, 0.1667, 0.1153], ["N", 0.1667, 0.6667, 0.1295], ["N", 0.3333, 1.0, 0.1295], ["N", 0.1667, 0.1667, 0.1295], ["N", 0.3333, 0.5, 0.1295], ["N", 0.5, 0.8333, 0.1295], ["N", 0.5, 0.3333, 0.1295], ["N", 0.6667, 0.6667, 0.1295], ["N", 0.8333, 1.0, 0.1295], ["N", 0.6667, 0.1667, 0.1295], ["N", 0.8333, 0.5, 0.1295], ["N", 0.0, 0.8333, 0.1295], ["N", 1.0, 0.3333, 0.1295], ["Ga", 0.1667, 0.6667, 0.173], ["Ga", 0.3333, 1.0, 0.173], ["Ga", 0.1667, 0.1667, 0.173], ["Ga", 0.3333, 0.5, 0.173], ["Ga", 0.5, 0.8333, 0.173], ["Ga", 0.5, 0.3333, 0.173], ["Ga", 0.6667, 0.6667, 0.173], ["Ga", 0.8333, 1.0, 0.173], ["Ga", 0.6667, 0.1667, 0.173], ["Ga", 0.8333, 0.5, 0.173], ["Ga", 0.0, 0.8333, 0.173], ["Ga", 1.0, 0.3333, 0.173], ["N", 0.0, 0.5, 0.1872], ["N", 0.1667, 0.8333, 0.1872], ["N", 0.0, 0.0, 0.1872], ["N", 0.1667, 0.3333, 0.1872], ["N", 0.3333, 0.6667, 0.1872], ["N", 0.3333, 0.1667, 0.1872], ["N", 0.5, 0.5, 0.1872], ["N", 0.6667, 0.8333, 0.1872], ["N", 0.5, 0.0, 0.1872], ["N", 0.6667, 0.3333, 0.1872], ["N", 0.8333, 0.6667, 0.1872], ["N", 0.8333, 0.1667, 0.1872], ["Ga", 0.0, 0.5, 0.2307], ["Ga", 0.1667, 0.8333, 0.2307], ["Ga", 0.0, 0.0, 0.2307], ["Ga", 0.1667, 0.3333, 0.2307], ["Ga", 0.3333, 0.6667, 0.2307], ["Ga", 0.3333, 0.1667, 0.2307], ["Ga", 0.5, 0.5, 0.2307], ["Ga", 0.6667, 0.8333, 0.2307], ["Ga", 0.5, 0.0, 0.2307], ["Ga", 0.6667, 0.3333, 0.2307], ["Ga", 0.8333, 0.6667, 0.2307], ["Ga", 0.8333, 0.1667, 0.2307], ["N", 0.1667, 0.6667, 0.2449], ["N", 0.3333, 1.0, 0.2449], ["N", 0.1667, 0.1667, 0.2449], ["N", 0.3333, 0.5, 0.2449], ["N", 0.5, 0.8333, 0.2449], ["N", 0.5, 0.3333, 0.2449], ["N", 0.6667, 0.6667, 0.2449], ["N", 0.8333, 1.0, 0.2449], ["N", 0.6667, 0.1667, 0.2449], ["N", 0.8333, 0.5, 0.2449], ["N", 0.0, 0.8333, 0.2449], ["N", 1.0, 0.3333, 0.2449], ["H", 0.3333, 1.0, 0.2675], ["H", 0.1667, 0.1667, 0.2675], ["H", 0.3333, 0.5, 0.2675], ["H", 0.5, 0.8333, 0.2675], ["H", 0.6667, 0.6667, 0.2675], ["H", 0.6667, 0.1667, 0.2675], ["H", 0.8333, 0.5, 0.2675], ["H", 0.0, 0.8333, 0.2675], ["H", 1.0, 0.3333, 0.2675], ["O", 0.0967, 0.6558, 0.7849], ["Er", 0.9197, 0.3205, 0.8742], ["Er", 0.7783, 0.7975, 0.8712], ["O", 0.7494, 0.1699, 0.8402], ["O", 0.5655, 0.3015, 0.8353], ["O", 0.6908, 0.8405, 0.6633], ["O", 0.8559, 0.331, 0.7197], ["O", 0.1188, 0.769, 0.8418], ["Hf", 0.8645, 0.1106, 0.758], ["Hf", 0.6788, 0.2381, 0.9287], ["O", 0.463, 0.8001, 0.7895], ["O", 0.0369, 0.5072, 0.9599], ["O", 0.6574, 0.4151, 0.7236], ["O", 0.9609, 0.99, 0.8535], ["Hf", 0.1268, 0.1501, 0.8715], ["Hf", 0.8356, 0.0288, 0.9285], ["O", 0.5383, 0.272, 0.9031], ["Er", 0.2081, 0.681, 0.6943], ["O", 0.4442, 0.497, 0.8418], ["O", 0.438, 0.1561, 0.7131], ["O", 0.1978, 0.8314, 0.6638], ["Er", 0.1961, 0.2939, 0.8057], ["O", 0.424, 0.4293, 0.7221], ["O", 0.6465, 0.8372, 0.8402], ["Er", 0.2841, 0.7992, 0.8091], ["O", 0.8259, 0.6354, 0.9567], ["O", 0.6546, 0.8375, 0.9575], ["O", 0.7323, 0.1357, 0.8987], ["O", 0.1461, 0.4648, 0.7204], ["O", 0.1075, 0.7875, 0.9608], ["Er", 0.8429, 0.5126, 0.693], ["O", 0.332, 0.3429, 0.891], ["Hf", 0.9879, 0.2933, 0.6896], ["O", 0.0802, 0.7562, 0.9043], ["O", 0.7594, 0.9162, 0.777], ["O", 0.343, 0.6936, 0.9607], ["O", 0.2038, 0.0373, 0.8936], ["Er", 0.2115, 0.4966, 0.9383], ["O", 0.3596, 0.6802, 0.6639], ["O", 0.123, 0.48, 0.8945], ["O", 0.8088, 0.168, 0.9562], ["O", 0.25, 0.1587, 0.8352], ["Er", 0.8752, 0.8926, 0.6931], ["Er", 0.0907, 0.9442, 0.9358], ["O", 0.3985, 0.6217, 0.9082], ["Er", 0.5269, 0.6691, 0.6858], ["O", 0.2632, 0.8599, 0.7228], ["Er", 0.4006, 0.3002, 0.9376], ["Hf", 0.5216, 0.3922, 0.8697], ["O", 0.7855, 0.49, 0.7879], ["O", 0.6586, 0.0212, 0.7402], ["O", 0.873, 0.8593, 0.9153], ["Hf", 0.5843, 0.8217, 0.7514], ["Hf", 0.3177, 0.5019, 0.743], ["O", 0.5054, 0.4926, 0.6626], ["Er", 0.2263, 0.0017, 0.6915], ["Er", 0.5936, 0.9875, 0.8634], ["O", 0.336, 0.6611, 0.8404], ["Hf", 0.9375, 0.6416, 0.8153], ["O", 0.9729, 0.8, 0.7852], ["Er", 0.0052, 0.4678, 0.7564], ["Er", 0.6283, 0.1983, 0.7336], ["O", 0.2194, 0.3334, 0.9595], ["Hf", 0.2933, 0.5107, 0.8715], ["Hf", 0.5021, 0.6785, 0.817], ["O", 0.3495, 0.1858, 0.6622], ["O", 0.8955, 0.4541, 0.8382], ["O", 0.6822, 0.7677, 0.722], ["O", 0.4051, 0.6926, 0.7258], ["O", 0.948, 0.127, 0.7185], ["O", 0.9948, 0.1617, 0.9023], ["O", 0.5709, 0.2201, 0.78], ["O", 0.1279, 0.3223, 0.8507], ["O", 0.009, 0.4975, 0.6678], ["Hf", 0.9696, 0.6082, 0.9343], ["O", 0.1469, 0.3291, 0.6644], ["O", 0.0164, 0.1267, 0.7863], ["Hf", 0.2358, 0.8874, 0.8755], ["O", 0.0084, 0.6298, 0.7272], ["O", 0.1942, 0.4518, 0.7785], ["O", 0.6613, 0.351, 0.6659], ["O", 0.3717, 0.2929, 0.7842], ["Hf", 0.7387, 0.3048, 0.8119], ["Hf", 0.4799, 0.8294, 0.9306], ["O", 0.9685, 0.0189, 0.9605], ["O", 0.5084, 0.5029, 0.9589], ["O", 0.6533, 0.8778, 0.9021], ["O", 0.8434, 0.6846, 0.6688], ["O", 0.5166, 0.0017, 0.9542], ["O", 0.5158, 0.603, 0.7751], ["O", 0.2795, 0.1099, 0.9599], ["O", 0.8493, 0.2666, 0.7786], ["O", 0.0455, 0.0002, 0.6638], ["O", 0.8434, 0.4151, 0.9133], ["Er", 0.9071, 0.9204, 0.8075], ["O", 0.3984, 0.8853, 0.8958], ["Hf", 0.388, 0.1409, 0.8068], ["Hf", 0.4926, 0.3333, 0.6894], ["Hf", 0.1069, 0.817, 0.7507], ["O", 0.6505, 0.5739, 0.8897], ["O", 0.2718, 0.9639, 0.7841], ["O", 0.0462, 0.9145, 0.7232], ["O", 0.3976, 0.9855, 0.8407], ["Er", 0.5778, 0.4412, 0.7651], ["Er", 0.6695, 0.6682, 0.9338], ["O", 0.8357, 0.1766, 0.6632], ["O", 0.6076, 0.3069, 0.9612], ["O", 0.8136, 0.7069, 0.8327]]}, "definitions": "The barrier for holes is the channel's valence edge less the insulator's, and that for electrons is the insulator's conduction edge less the channel's. By our own rule, the glass's valence edge passes over one filled level for every 20 anions, which in oxides usually puts it 0.2 to 0.7 eV under the highest, and with nitrogen can put it further. Its conduction edge passes over up to as many empty levels that are spread over fewer than ten atoms.", "notes_on_the_results": {"known_limit": "Against 12 measured cases on GaN and SiC, ten of this method's conduction edges were within about 0.8 eV, as often high as low. MgO's was about 3 eV too low, and that of an oxide of Al and Ti 1.5 eV too high. So a change in the barrier for electrons between insulators was no better than predicting none. Where our DFT code holds a lanthanide's 4f shell in the core, it uses pslibrary's PAW files with an added f projector. That projector was set by agreement with VASP, so a repeat in VASP isn't wholly independent. "}, "run_times": ["r²SCAN and HSE06 on the channel's crystal in our DFT code (4 atoms): 11 s on 16 vCPUs (Intel Xeon).", "melt, quench and vibrations of the glass with PET-MAD, 6 runs (99 atoms): 1,912 to 2,862 s each on 4 vCPUs (AMD EPYC).", "r²SCAN relaxation of the glass in our DFT code, 6 runs (99 atoms): 216 to 618 s each on 16 vCPUs (AMD EPYC, Intel Xeon).", "levels of the glass in our DFT code, once with HSE06 and twice with dielectric-dependent PBE0, 6 runs (99 atoms): 342 to 665 s each on 16 vCPUs (AMD EPYC, Intel Xeon).", "melt and quench of the insulator on the channel with PET-MAD, 10 runs (276 atoms): 792 to 3,692 s each on 16 vCPUs (AMD EPYC).", "r²SCAN relaxation of the stack in our DFT code, 10 runs (366 atoms): 374 to 838 s each on 16 vCPUs (AMD EPYC, Intel Xeon)."]}